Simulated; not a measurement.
{"formula": "Y4PuSe5", "space_group": "Immm", "property": "relaxed structure and formation energy", "method": {"name": "r²SCAN", "program": "dft", "known_error": "On compounds of Pa to Cm in our tests, with or without rVV10, it missed over 50 measured formation enthalpies by 0.07 to 0.08 eV per atom and 147 volumes by 2.2% on average."}, "notes": ["A learned potential took the relaxation's first steps, and DFT finished it. No distortion of lower symmetry was looked for, except any that an order of spins or orbitals brings, so the crystal may be unstable against one.", "The values with spin–orbit coupling rest on a further run, with no atom moved and the spins started along c. All the others leave it out. With Pa to Cm we haven't tested the coupling's effect on the formation energy against measurement, and it can differ much between functionals and between programs.", "The hull is built from a list of measured and predicted phases of these elements, in the same method. Most of those were relaxed by a learned potential and then loosely by DFT, which in a few left the potential's cell as it was.", "In our tests the cohesive energies of 22 transition metals missed by 0.4 eV per atom on average, and a compound carries its elements' errors in proportion.", "In our tests the cohesive energies of Th to Cm missed by up to 1 eV per atom.", "The density takes Pu's mass number as 244.", "The states at the Fermi level are averaged over about 0.1 eV.", "A label such as Y1 counts that element's sites, in the structure's order.", "Our list of phases has no other structure of this formula, so none was compared.", "A partly filled 5f shell has several states in r²SCAN, and a calculation can end in one that is up to 0.1 eV per atom above the lowest, with another gap and another ranking of the magnetic orders. In our tests, r²SCAN's volumes for metals with moments on plutonium ran from 6% too small to 10% too large.", "The moments on plutonium are the spins alone, without the orbital moment, which opposes the spin and is usually as large or larger. The real moments on plutonium, and their order, may be quite different, and in many such metals they vanish. With five 5f electrons plutonium's real moment is about 1 μB at most, and with six it is zero, so a larger spin here doesn't mean a larger real moment.", "Plutonium has no stable isotope, so this crystal is radioactive.", "DFT can miss strong correlation in the 5f bands of plutonium, so the real states at the Fermi level may be quite different.", "r²SCAN can give a metal moments that are too large, or that the real one lacks, and can choose the wrong order."], "structure": {"cell": {"a": 4.083, "b": 5.791, "c": 20.514}, "sites": [["Y", "4i", 0, 0, 0.2004], ["Y", "4i", 0, 0, 0.4015], ["Pu", "2a", 0, 0, 0], ["Se", "2d", 0.5, 0, 0.5], ["Se", "4j", 0.5, 0, 0.1029], ["Se", "4j", 0.5, 0, 0.3005]], "relaxed_in": "r²SCAN", "before_relaxation": {"source": "a calculated one from the Alexandria database", "space_group": "Immm", "cell": {"a": 4.112, "b": 5.786, "c": 20.439}, "sites": [["Y", "4i", 0, 0, 0.1987], ["Y", "4i", 0, 0, 0.4008], ["Pu", "2a", 0, 0, 0], ["Se", "2d", 0.5, 0, 0.5], ["Se", "4j", 0.5, 0, 0.101], ["Se", "4j", 0.5, 0, 0.2997]]}}, "values": {"formation_energy_eV_per_atom": -2.009, "energy_above_hull_meV_per_atom": 1, "cohesive_energy_eV_per_atom": 5.24, "band_gap_eV": 0.0, "states_at_fermi_level_per_eV_per_atom": 0.54, "unenhanced_sommerfeld_coefficient_mJ_per_K2_per_mol_of_atoms": 1.28, "density_g_per_cm3": 6.81, "volume_Å3_per_atom": 24.25, "magnetic_order": "antiferromagnetic", "kind_of_order_is_decided_in_this_method": true, "net_moment_μB_per_formula_unit": 0.0, "formation_energy_with_spin_orbit_eV_per_atom": -1.991, "band_gap_with_spin_orbit_eV": 0.0, "states_at_fermi_level_with_spin_orbit_per_eV_per_atom": 0.58, "dimensions_of_bonding": 3, "is_polar": false, "nearest_neighbours_Å": {"Y–Se": 2.86, "Pu–Se": 2.9}, "neighbours": {"Y1": "6 Se (2 at 2.86 and 4 at 2.90 Å) [YSe₆ octahedron]", "Y2": "6 Se (2 at 2.87, 2 at 2.90 and 2 at 2.91 Å) [YSe₆ octahedron]", "Pu": "6 Se (2 at 2.90 and 4 at 2.94 Å) [PuSe₆ octahedron]", "Se1": "4 Y at 2.87 Å and 2 Pu at 2.90 Å", "Se2": "4 Y (2 at 2.86 and 2 at 2.90 Å) and 2 Pu at 2.94 Å", "Se3": "6 Y (4 at 2.90 and 2 at 2.91 Å)"}, "lowest_mixture_of_other_formulas": [{"formula": "Y3PuSe4", "space_group": "Cmmm", "share_of_atoms": 0.8, "formation_energy_eV_per_atom": -2.011, "structure_is_from": "Alexandria"}, {"formula": "YSe", "space_group": "Fm-3m", "share_of_atoms": 0.2, "formation_energy_eV_per_atom": -2.008, "structure_is_from": "the Materials Project"}], "energy_above_that_mixture_meV_per_atom": 1}, "notes_on_the_results": {"notes": ["Through its 6 Se, Y1 shares edges with 11 Y and 1 Pu, and corners with 4 Y (Y–Se–Y 179 to 180°) and 2 Pu. Through its 6 Se, Y2 shares edges with 8 Y and 4 Pu, and corners with 6 Y (Y–Se–Y 176 to 180°). Through its 6 Se, Pu shares edges with 10 Y and 2 Pu, and corners with 4 Y and 2 Pu (Pu–Se–Pu 180°).", "The formation energy is relative to hcp Y (ferromagnetic in r²SCAN, unlike the real metal; the moments lower that metal by about 40 meV per Y atom), distorted δ-Pu (not its usual form, antiferromagnetic in r²SCAN, unlike the real metal) and trigonal Se.", "The relaxed crystal is itself among the listed phases, one from Alexandria."]}, "run_times": {"relaxation_and_ground_state": ["The learned potential PET-OMat, first guess at the structure, which DFT may not use (10 atoms): 8 s on 4 vCPUs (AMD EPYC).", "r²SCAN single point, 10 runs (spin-polarised): from 44 s (10 atoms, 40 k-points) to 5.8 min (20 atoms, 120 k-points, light settings) on 4 vCPUs, summing to 28 min.", "r²SCAN single point, 2 runs (20 atoms, spin-polarised): 12 s (120 k-points, light settings) and 22 s (192 k-points) on one H100 GPU.", "r²SCAN relaxation (10 atoms, 160 k-points, spin-polarised, 6 steps): 4.6 min on 4 vCPUs (Intel Xeon 6975P-C).", "r²SCAN relaxation (20 atoms, 192 k-points, spin-polarised, 4 steps): 4.3 min on 16 vCPUs (Intel Xeon).", "r²SCAN single point with band energies (20 atoms, 192 k-points, bands at 138 k-points, spin-polarised): 2.5 min on 16 vCPUs (Intel Xeon 6975P-C).", "r²SCAN single point with density of states (20 atoms, 60 k-points, 480-point k-mesh for the density of states, spin-polarised): 42 s on 16 vCPUs (AMD EPYC).", "r²SCAN+SOC single point with density of states (20 atoms, 60 k-points, 480-point k-mesh for the density of states): 18 min on 16 vCPUs (AMD EPYC).", "Together these used 8.9 vCPU-hours and 34 s of an H100."]}}